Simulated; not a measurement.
{"formula": "AgF", "space_group": "Fm-3m", "property": "the optical frequencies, with the atoms that move in each", "method": {"name": "lattice dynamics at Γ, starting from the crystal as relaxed in r²SCANh", "program": "our DFT code", "run_in": "r²SCANh", "as_run": ["Our DFT code calculated the vibrations at Γ by perturbation theory in r²SCANh, for the relaxed crystal."], "in_general": "The harmonic frequencies at the zone centre of the primitive cell are calculated in the ground state's own method and magnetic order, for a metal or an insulator. They leave out the longitudinal shift, anharmonicity and the rest of the zone, so they can't show that a crystal is stable. Against 15 or more crystals' measurements, r²SCAN's and HSE06's highest frequency was typically 2 or 3% off, more if soft. Our DFT code gives the force constants, or VASP the forces on displaced atoms, from which our own scripts take them. The scripts impose the crystal's symmetry and the acoustic sum rule, and find the modes."}, "notes": ["Our DFT code calculated the vibrations at Γ by perturbation theory in r²SCANh, for the relaxed crystal."], "structure": {"cell": {"a": 4.921}, "sites": [["Ag", "4a", 0, 0, 0], ["F", "4b", 0.5, 0.5, 0.5]], "relaxed_in": "r²SCANh", "starting_structure": "a measured one from the Crystallography Open Database"}, "values": {"lowest_optical_vibration_at_Γ_in_cm⁻¹": 190, "highest_vibration_at_Γ_without_the_longitudinal_shift_in_cm⁻¹": 190}, "notes_on_the_results": {"notes": ["Optical vibrations at Γ in cm⁻¹: 190 (×3). Its kinetic energy is 85% F and 15% Ag.", "Each element's frequency in cm⁻¹, if one of its atoms moved in every primitive cell, all in step, with the other atoms held, as a root mean square over sites and directions: Ag 74 and F 175. That leaves out the forces between an atom and its own copies, the nearest 3.5 Å away, so an atom that moved alone could be far faster. The root mean square of all the frequencies at Γ, with the three acoustic ones as zero, is 135 cm⁻¹."]}, "run_times": {"this_calculation": ["Our DFT code, r²SCANh DFPT Γ-point phonons with their ground state (2 atoms, 11×11×11 k-mesh): 74 s on 16 vCPUs (Intel Xeon)."]}}